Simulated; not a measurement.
{"formula": "Sc4RuIr3", "space_group": "I4/mmm", "property": "Bader charges", "method": {"name": "r²SCAN, with Bader's analysis of the density", "program": "our DFT code", "known_error": "In our tests on over 100 crystals, our DFT code's and VASP's mean charges of an element differed by 0.01 e in the median, and by about 0.3 e at most, in perchlorates, where our DFT code's match a calculation with all the electrons."}, "notes": ["Sites are numbered by element in the order of the structure's list, and are given only where an element's atoms differ by 0.05 e or more.", "A Bader charge is not an oxidation state: in a salt it's usually smaller, and in an alloy it also counts how the atoms share the space.", "Our own script averages the atoms' charges, and gives any maximum of the density on a bond between two like atoms of a non-metal or metalloid to those atoms.", "Electrons between the atoms, as in an electride, count as an atom's unless the density has a maximum there.", "The values leave out spin–orbit coupling."], "structure": {"cell": {"a": 4.528, "c": 12.836}, "sites": [["Sc", "8g", 0, 0.5, 0.1238], ["Ru", "2a", 0, 0, 0], ["Ir", "2b", 0, 0, 0.5], ["Ir", "4e", 0, 0, 0.2497]], "relaxed_in": "r²SCAN", "starting_structure": "a calculated one from the Alexandria database"}, "values": {"mean_charges_e": {"Sc": 1.59, "Ru": -1.21, "Ir": -1.72}, "charges_of_unlike_sites_e": {"Ir1": -1.87, "Ir2": -1.64}, "mean_basin_volumes_Å3": {"Sc": 9.5, "Ru": 21.2, "Ir": 24.1}}, "ground_state": {"method": "r²SCAN", "program": "our DFT code", "energy_above_hull_meV_per_atom": 1, "magnetic_order": "none"}, "run_times": {"this_property": ["Our DFT code, r²SCAN single point with Bader charges (8 atoms, 800 k-points): 24 s on 4 vCPUs (AMD EPYC)."]}}